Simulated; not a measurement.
{"formula": "Mg2CoGe", "space_group": "P6_3/mmc", "property": "Bader charges", "method": {"name": "r²SCAN, with Bader's analysis of the density", "program": "our DFT code", "known_error": "In our tests on over 100 crystals, our DFT code's and VASP's mean charges of an element differed by 0.01 e in the median, and by about 0.3 e at most, in perchlorates, where our DFT code's match a calculation with all the electrons."}, "notes": ["A Bader charge is not an oxidation state: in a salt it's usually smaller, and in an alloy it also counts how the atoms share the space.", "Our own script averages the atoms' charges, and gives any maximum of the density on a bond between two like atoms of a non-metal or metalloid to those atoms.", "Electrons between the atoms, as in an electride, count as an atom's unless the density has a maximum there.", "The remaining notes are on the crystal's structure and ground state.", "r²SCAN puts the magnetic metals Cr, Fe and Co too low in energy beside many of their compounds, so one that has been made can seem unstable, most of all where that element is among its competing phases."], "structure": {"cell": {"a": 4.101, "c": 8.888}, "sites": [["Mg", "4f", "1/3", "2/3", 0.5871], ["Co", "2c", "1/3", "2/3", 0.25], ["Ge", "2b", 0, 0, 0.25]], "relaxed_in": "r²SCAN", "starting_structure": "a calculated one from the Alexandria database"}, "values": {"mean_charges_e": {"Mg": 1.5, "Co": -1.9, "Ge": -1.09}, "mean_basin_volumes_Å3": {"Mg": 6.7, "Co": 26.6, "Ge": 24.7}}, "ground_state": {"method": "r²SCAN", "program": "our DFT code", "energy_above_hull_meV_per_atom": 139, "magnetic_order": "none"}, "run_times": {"this_property": ["Our DFT code, r²SCAN single point with Bader charges (8 atoms, 864 k-points): 23 s on 4 vCPUs (AMD EPYC)."]}}